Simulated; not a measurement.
{"formula": "Ba3FeTa2O9", "space_group": "C2/m", "property": "band gap", "method": {"name": "HSE06, without phonons or spin–orbit coupling, but for the values that name the coupling", "program": "dft", "known_error": "In our tests on 44 magnetic insulators of 3d metals, HSE06 missed the measured gap, mostly an edge of absorption, by 0.7 eV on average, and was usually too wide."}, "notes": ["Those differ slightly, which adds to the error of any difference between the runs, and can by itself fail a check.", "Whether the gap is direct is judged in the zone of the magnetic cell, which is twice as large as the crystal's primitive cell and folds its bands.", "That is with the moments along c, and is only an estimate, since a magnet's band edges may be other states in the two methods.", "The remaining notes are on the crystal's structure and ground state.", "r²SCAN+U can choose the wrong magnetic order, or give one to a crystal that really has none.", "With a U, an order of the d orbitals can distort a crystal far more than it really does."], "caution": "The crystal's structure or ground state is in some doubt; see the notes after the results.", "structure": {"cell": {"a": 10.09, "b": 5.759, "c": 7.159, "beta": 90.31}, "sites": [["Ba", "2a", 0, 0, 0], ["Ba", "4i", 0.3346, 0, 0.6615], ["Fe", "2c", 0, 0, 0.5], ["Ta", "4i", 0.3334, 0, 0.174], ["O", "2b", 0, 0.5, 0], ["O", "4e", 0.25, 0.25, 0], ["O", "4i", 0.1751, 0, 0.3213], ["O", "8j", 0.0858, 0.2572, 0.6786]], "relaxed_in": "r²SCAN+U (U = 2.5 eV on Fe)", "starting_structure": "a calculated one, made by putting other elements into a structure from the Materials Project or the Crystallography Open Database and relaxing it with the learned potential PET-OMat"}, "values": {"band_gap_eV": 2.39, "gap_type": "indirect", "least_direct_gap_eV": 2.63, "band_gap_with_spin_orbit_eV": 2.34, "sizes_of_the_largest_moments_within_atomic_spheres_μB": {"Fe": 3.52}}, "ground_state": {"method": "r²SCAN+U", "program": "dft", "energy_above_hull_meV_per_atom": 0, "band_gap_eV": 1.96, "band_gap_with_spin_orbit_eV": 1.91, "magnetic_order": "antiferromagnetic"}, "notes_on_the_results": {"notes": ["The gap with spin–orbit coupling is HSE06's, less the 0.05 eV that the coupling takes from the gap in r²SCAN+U on this structure.", "The remaining notes are on the crystal's structure and ground state.", "The crystal's structure is within 0.1 Å of space group P-3m1.", "The crystal's relaxation began in space group P-3m1 with 15 atoms in the primitive cell, and didn't keep that symmetry.", "The lowest calculated mixture of competing phases rests on the fitted energy of Fe, with which that metal's compounds are usually off by 0.1 eV for each of its atoms, and seldom by over 0.3. Alloys and other metal-rich compounds of Fe are left out in r²SCAN+U, and one of them might lower the mixture."]}, "run_times": {"this_property": ["HSE06 single point with band energies (30 atoms, 18 k-points, bands at 7 k-points, spin-polarised): 2.1 min on 16 vCPUs (AMD EPYC).", "PBEsol+U single point, 2 runs (30 atoms, 8 k-points, spin-polarised): 15 to 21 s each on 4 vCPUs (AMD EPYC).", "PBEsol+U search for the lowest filling of the orbitals (30 atoms, 8 k-points, spin-polarised, light settings): 45 s on 4 vCPUs (AMD EPYC).", "HSE06 single point with band energies (30 atoms, 18 k-points, bands at 7 k-points, spin-polarised): 12 min on 16 vCPUs (AMD EPYC).", "Together these used 3.8 vCPU-hours."]}}